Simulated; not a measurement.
{"material": "amorphous SiO₂/largely crystalline HfO₂ with an oxide layer of Sc, at 10.9×10¹⁴ cations/cm²", "family": "thinner and thicker dipole layers between amorphous silica and largely crystalline hafnia", "design": {"dopant": "Sc", "codopant": null, "share": 50, "cations": 12}, "added_cations_1e14_per_cm2": {"Sc": 10.88}, "method": "Learned potentials made this structure. NEP89 quenched the two films, and PET-MAD relaxed them, and then, with every mass set to 25 u, melted the middle of the stack at 5000 K, held it at 3200 K for 4.5 ps, cooled it to 1400 K in 9 ps and then to 100 K, and relaxed it. r²SCAN at 500 eV (PAW, Γ point, dipole correction) then relaxed it for up to 12 steps, towards 0.12 eV/Å. Atoms tagged 0 stayed where the potentials put them, and those tagged 2 moved as one body. The undoped stacks' and crystalline oxides' values were calculated beforehand in the DFT code, with the same PAW files. A threshold shift is the vacuum step of a blank, which is the same stack with a layer of HfO₂, less this stack's. The blank's layer has as many cations as this one. What HSE06 adds to the blank is taken from a blank with eight. No cell was tested for whether bonds still join the silica to the hafnia.", "check_against_measurements": "At this dose the method failed its check. With La, Al and Y, mean shifts from the blank were 0.37 V off, where predicting no shift gives 0.29, though the three came out in the measured order. From the stack with no layer, which wasn't the check's zero, they were 0.20 V off. The measured values were interpolated or scaled from other doses, and the other elements and quantities are unchecked at this one. Measured with Sc alone, in other stacks: −0.05 V for a whole film of its oxide, with fixed charge taken out (Adachi et al., ECS Transactions 11(4), 157, 2007).", "limits": "There is no silicon channel, gate metal or fixed charge, and the layer was put at the interface by hand. The potentials have no explicit long-range electrostatics. PET-MAD's energies favour large dipoles more than r²SCAN's do, so it probably exaggerates differences between layers. The slab's free faces can set its gap. The melt's height is fixed by an assumed volume for each oxide, which the added thickness mostly repeats.", "note": "This is one small glass. Its step scatters from glass to glass by 0.6 to 1.2 V, depending on the layer, so only the mean of many is a prediction. A state's shares are as the DFT code divides it among the atoms, and another division would give other shares.", "zero_of_the_shifts": "The blank only adds HfO₂ to HfO₂, which should shift nothing, yet its vacuum step lies 0.41 ± 0.05 V from that of the stack with no layer, for an unknown cause. So the zero of these shifts is unsure by about that much, and those from the blank were mostly more negative than the measured ones. This layer's mean shift is negative from the blank and positive from the stack with no layer, so the calculation doesn't show which way it moves a threshold.", "threshold_shift_of_all_cells_V": {"mean": -0.152, "standard_error": 0.078, "cells": 127, "mean_from_the_stack_with_no_layer": 0.263}, "r2SCAN": {"vacuum_step_hafnia_less_silica_eV": -1.792, "slab_gap_eV": 4.217, "highest_filled_state_shares": {"O": 0.95, "Si": 0.01, "Hf": 0.01, "Sc": 0.03}, "lowest_empty_state_shares": {"O": 0.37, "Si": 0.0, "Hf": 0.49, "Sc": 0.13}, "threshold_shift_V": 1.699, "largest_force_left_eV_per_angstrom": 0.094, "dopants": {"Sc": {"effective_coordination_number": 5.05, "oxygen_bond_angstrom": 2.08, "share_of_its_oxygens_on_Si": 0.44, "share_of_its_oxygens_on_Hf": 0.59}}, "Si_O_Si_bridges": 39, "oxygens_on_one_Si": 18, "O_O_bonds": 0}, "HSE06_on_that_structure": {"vacuum_step_hafnia_less_silica_eV": -1.938, "slab_gap_eV": 5.298}, "structure_from_the_learned_potentials": {"cell_angstrom": [10.5, 10.5, 30.0], "elements": "O O O O Si O O Si O O O Si O O Si O O Si O O O O O O O O O O Si O Si O Si O O Si O Si O O O O Si O Si O O Si O O Si Si Si O O Si O O O O O Si Si O Si Si O Si Si Si O O O O O O O O O O O Hf Hf O Hf Hf O O O O O O O O O O O O O Hf O Hf O Hf O O O Hf O O O O Hf O O O O O Hf O Hf O Hf Hf Hf Hf Hf Hf Hf Hf O O O Hf Hf O O Hf O O O Hf O Hf O O O O O O Sc O Sc Sc Sc O O O O Sc Sc Sc O O Sc Sc O Sc O Sc O O Sc O", "tags": "101111010100111100110011010010011000100010010101010101110000000101001001112111112221212111222121222222121211122211112212112111112122122222221112111111111111111111111111111111", "positions_angstrom": [[1.095, 1.926, 10.005], [8.316, 8.392, 5.557], [5.154, 3.728, 11.754], [10.302, 2.726, 12.128], [10.466, 3.286, 17.983], [1.031, 4.588, 10.728], [6.318, 6.711, 5.378], [4.823, 2.13, 12.059], [1.421, 1.264, 5.632], [6.273, 9.688, 10.431], [6.534, 1.057, 6.057], [5.37, 5.598, 6.07], [3.796, 9.574, 10.386], [4.172, 5.282, 9.859], [7.601, 9.221, 11.221], [3.39, 1.867, 12.794], [9.181, 1.003, 5.698], [1.27, 0.757, 8.929], [7.521, 7.681, 11.817], [6.649, 9.803, 16.089], [0.269, 9.429, 5.833], [5.67, 9.144, 5.865], [7.711, 7.328, 14.953], [3.115, 7.553, 8.88], [2.613, 5.385, 7.673], [4.95, 6.622, 11.973], [7.86, 4.992, 8.235], [8.038, 2.604, 7.415], [4.401, 5.149, 11.475], [3.978, 0.631, 5.833], [2.709, 4.539, 6.289], [9.009, 6.05, 10.307], [2.534, 8.629, 9.946], [3.137, 3.019, 6.586], [5.168, 0.045, 8.131], [8.206, 8.943, 8.457], [1.386, 9.722, 9.541], [0.126, 0.5, 6.216], [1.202, 4.577, 5.697], [2.591, 0.856, 8.002], [10.039, 2.597, 16.607], [9.595, 8.329, 7.879], [6.825, 8.054, 6.14], [3.097, 5.046, 12.427], [2.78, 1.459, 6.501], [4.906, 1.421, 10.549], [8.992, 4.563, 5.895], [8.594, 6.416, 11.827], [10.44, 6.802, 5.905], [5.898, 1.497, 13.102], [10.389, 5.257, 6.378], [0.091, 3.128, 13.663], [3.793, 6.082, 8.514], [8.028, 10.106, 12.449], [9.427, 3.494, 9.773], [10.395, 6.271, 17.585], [3.939, 5.173, 5.401], [8.042, 10.459, 7.892], [7.034, 8.044, 7.769], [0.086, 0.824, 7.828], [4.993, 6.322, 7.471], [9.786, 8.22, 6.263], [7.77, 4.099, 6.885], [8.624, 9.021, 10.002], [9.235, 4.966, 9.104], [5.021, 10.493, 9.788], [6.305, 4.276, 6.226], [5.329, 0.082, 6.508], [0.262, 3.178, 10.65], [7.97, 1.132, 6.78], [10.423, 5.112, 8.012], [2.13, 7.786, 11.301], [5.466, 3.261, 16.454], [1.278, 6.37, 18.431], [5.77, 7.092, 24.567], [4.629, 0.07, 21.05], [7.593, 1.959, 17.599], [6.462, 3.518, 20.216], [5.382, 7.107, 20.756], [4.321, 2.188, 18.579], [8.533, 1.84, 22.805], [1.813, 8.837, 24.194], [4.399, 0.089, 23.094], [4.87, 5.121, 18.396], [9.647, 3.59, 23.094], [5.191, 5.101, 20.409], [5.811, 5.335, 22.611], [0.058, 6.538, 15.978], [1.042, 9.005, 18.988], [5.155, 8.58, 14.01], [8.212, 7.086, 24.62], [2.96, 0.088, 24.618], [3.284, 5.339, 22.806], [9.758, 0.202, 20.695], [0.52, 7.09, 24.566], [3.109, 5.925, 20.075], [5.77, 3.588, 24.569], [0.562, 8.836, 22.609], [2.961, 3.588, 24.622], [1.812, 5.338, 24.194], [8.212, 0.088, 24.618], [7.065, 8.837, 24.195], [4.135, 0.137, 16.655], [1.813, 1.836, 24.194], [5.059, 5.586, 14.604], [0.561, 5.339, 22.607], [6.252, 0.555, 19.21], [5.708, 9.026, 20.319], [4.09, 8.748, 18.938], [3.284, 1.839, 22.805], [8.535, 8.837, 22.805], [8.532, 5.339, 22.804], [4.872, 8.87, 15.987], [2.805, 8.199, 16.739], [0.496, 3.701, 20.787], [10.085, 7.007, 20.867], [8.211, 3.59, 24.621], [5.811, 1.83, 22.612], [5.794, 5.289, 16.417], [0.56, 1.829, 22.61], [3.384, 3.5, 17.332], [1.566, 3.336, 18.186], [7.063, 1.836, 24.196], [2.52, 10.021, 18.186], [9.781, 8.582, 19.747], [1.388, 8.467, 15.309], [0.714, 1.743, 20.516], [3.416, 6.765, 18.24], [4.398, 3.589, 23.098], [5.205, 1.985, 20.401], [2.961, 7.088, 24.619], [5.812, 8.836, 22.611], [4.055, 3.552, 21.043], [9.649, 0.089, 23.092], [7.064, 5.338, 24.196], [3.284, 8.838, 22.804], [0.52, 3.59, 24.563], [4.399, 7.09, 23.095], [5.771, 0.089, 24.567], [0.52, 0.088, 24.566], [2.178, 0.913, 19.573], [8.295, 0.724, 19.024], [7.698, 4.965, 16.07], [9.649, 7.089, 23.092], [7.733, 5.479, 12.839], [2.255, 7.009, 14.044], [9.938, 6.633, 12.729], [8.34, 1.198, 15.011], [0.67, 1.736, 14.326], [9.816, 2.225, 19.082], [1.286, 5.91, 12.114], [7.731, 9.142, 19.843], [7.034, 0.216, 13.98], [8.407, 8.564, 16.374], [10.139, 0.65, 15.867], [2.54, 9.594, 14.074], [1.07, 4.443, 13.783], [9.161, 10.145, 17.677], [9.291, 7.416, 18.046], [5.696, 1.358, 17.316], [6.285, 6.81, 13.497], [8.124, 2.973, 15.92], [3.224, 5.395, 16.596], [9.83, 4.786, 18.022], [1.14, 5.554, 20.561], [9.044, 5.764, 14.582], [9.241, 3.72, 14.345], [2.965, 4.94, 14.508], [9.977, 9.158, 15.261], [2.614, 1.218, 14.461], [2.938, 2.978, 15.492], [1.483, 10.461, 16.432], [3.444, 8.156, 12.864], [5.344, 7.242, 17.039]]}, "structure_after_r2SCAN": {"cell_angstrom": [10.5, 10.5, 30.0], "elements": "O O O O Si O O Si O O O Si O O Si O O Si O O O O O O O O O O Si O Si O Si O O Si O Si O O O O Si O Si O O Si O O Si Si Si O O Si O O O O O Si Si O Si Si O Si Si Si O O O O O O O O O O O Hf Hf O Hf Hf O O O O O O O O O O O O O Hf O Hf O Hf O O O Hf O O O O Hf O O O O O Hf O Hf O Hf Hf Hf Hf Hf Hf Hf Hf O O O Hf Hf O O Hf O O O Hf O Hf O O O O O O Sc O Sc Sc Sc O O O O Sc Sc Sc O O Sc Sc O Sc O Sc O O Sc O", "tags": "101111010100111100110011010010011000100010010101010101110000000101001001112111112221212111222121222222121211122211112212112111112122122222221112111111111111111111111111111111", "positions_angstrom": [[1.126, 1.953, 9.97], [8.316, 8.392, 5.557], [5.266, 3.759, 11.705], [10.391, 2.747, 12.084], [10.581, 3.385, 17.811], [1.073, 4.621, 10.667], [6.318, 6.711, 5.378], [4.891, 2.174, 12.017], [1.421, 1.264, 5.632], [6.293, 9.667, 10.413], [6.534, 1.057, 6.057], [5.37, 5.598, 6.07], [3.82, 9.578, 10.388], [4.206, 5.267, 9.827], [7.65, 9.268, 11.185], [3.447, 1.954, 12.723], [9.181, 1.003, 5.698], [1.27, 0.757, 8.929], [7.598, 7.738, 11.794], [6.765, 9.861, 16.006], [0.269, 9.429, 5.833], [5.67, 9.144, 5.865], [7.816, 7.387, 14.856], [3.138, 7.57, 8.846], [2.613, 5.385, 7.673], [5.029, 6.648, 11.889], [7.86, 4.992, 8.235], [8.038, 2.604, 7.415], [4.486, 5.164, 11.425], [3.978, 0.631, 5.833], [2.709, 4.539, 6.289], [9.043, 6.1, 10.253], [2.555, 8.644, 9.906], [3.137, 3.019, 6.586], [5.168, 0.045, 8.131], [8.206, 8.943, 8.457], [1.398, 9.728, 9.537], [0.126, 0.5, 6.216], [1.202, 4.577, 5.697], [2.591, 0.856, 8.002], [10.154, 2.695, 16.444], [9.595, 8.329, 7.879], [6.825, 8.054, 6.14], [3.178, 5.049, 12.355], [2.78, 1.459, 6.501], [4.97, 1.426, 10.531], [8.992, 4.563, 5.895], [8.672, 6.476, 11.77], [10.44, 6.802, 5.905], [5.927, 1.536, 13.096], [10.389, 5.257, 6.378], [0.212, 3.186, 13.593], [3.793, 6.082, 8.514], [8.1, 10.193, 12.367], [9.433, 3.51, 9.788], [10.551, 6.368, 17.423], [3.939, 5.173, 5.401], [8.042, 10.459, 7.892], [7.034, 8.044, 7.769], [0.086, 0.824, 7.828], [4.993, 6.322, 7.471], [9.786, 8.22, 6.263], [7.77, 4.099, 6.885], [8.674, 9.058, 9.982], [9.235, 4.966, 9.104], [5.053, 10.497, 9.778], [6.305, 4.276, 6.226], [5.329, 0.082, 6.508], [0.306, 3.211, 10.607], [7.97, 1.132, 6.78], [10.423, 5.112, 8.012], [2.171, 7.79, 11.248], [5.628, 3.311, 16.282], [1.444, 6.463, 18.241], [6.05, 7.196, 24.335], [4.834, 0.164, 20.831], [7.736, 2.003, 17.418], [6.665, 3.603, 19.982], [5.563, 7.216, 20.506], [4.478, 2.215, 18.38], [8.812, 1.945, 22.573], [2.092, 8.942, 23.961], [4.678, 0.193, 22.862], [5.031, 5.158, 18.21], [9.926, 3.695, 22.862], [5.408, 5.192, 20.194], [6.09, 5.44, 22.379], [0.199, 6.626, 15.818], [1.245, 9.084, 18.783], [5.291, 8.658, 13.878], [8.492, 7.191, 24.387], [3.24, 0.193, 24.386], [3.563, 5.443, 22.574], [9.987, 0.289, 20.497], [0.799, 7.195, 24.333], [3.288, 6.018, 19.876], [6.05, 3.692, 24.337], [0.842, 8.941, 22.376], [3.24, 3.692, 24.389], [2.092, 5.442, 23.961], [8.491, 0.192, 24.385], [7.344, 8.942, 23.962], [4.238, 0.264, 16.334], [2.092, 1.94, 23.961], [5.17, 5.599, 14.473], [0.84, 5.443, 22.375], [6.418, 0.612, 18.997], [5.911, 9.139, 20.08], [4.296, 8.897, 18.672], [3.563, 1.944, 22.573], [8.814, 8.942, 22.572], [8.812, 5.444, 22.571], [4.989, 8.935, 15.837], [2.954, 8.289, 16.55], [0.557, 3.809, 20.631], [10.304, 7.106, 20.658], [8.491, 3.694, 24.389], [6.09, 1.935, 22.379], [5.942, 5.337, 16.269], [0.84, 1.934, 22.377], [3.519, 3.577, 17.216], [1.682, 3.414, 18.077], [7.343, 1.941, 23.963], [2.685, 10.131, 17.981], [9.995, 8.704, 19.579], [1.508, 8.531, 15.138], [0.879, 1.87, 20.288], [3.584, 6.863, 18.056], [4.677, 3.694, 22.865], [5.404, 2.076, 20.179], [3.24, 7.192, 24.387], [6.091, 8.94, 22.379], [4.268, 3.65, 20.81], [9.928, 0.194, 22.86], [7.343, 5.442, 23.963], [3.563, 8.943, 22.572], [0.8, 3.695, 24.331], [4.678, 7.195, 22.862], [6.05, 0.194, 24.335], [0.799, 0.193, 24.333], [2.334, 1.013, 19.359], [8.462, 0.806, 18.834], [7.846, 5.03, 15.96], [9.928, 7.193, 22.86], [7.823, 5.523, 12.772], [2.39, 7.068, 13.914], [10.026, 6.69, 12.648], [8.445, 1.236, 14.876], [0.825, 1.815, 14.254], [9.932, 2.33, 18.91], [1.374, 5.948, 12.044], [7.934, 9.245, 19.643], [7.102, 0.246, 13.906], [8.557, 8.634, 16.239], [10.255, 0.722, 15.711], [2.648, 9.649, 13.901], [1.154, 4.522, 13.719], [9.347, 10.231, 17.506], [9.466, 7.519, 17.892], [5.846, 1.395, 17.1], [6.377, 6.852, 13.404], [8.202, 3.031, 15.752], [3.347, 5.464, 16.466], [9.975, 4.894, 17.865], [1.308, 5.634, 20.326], [9.168, 5.81, 14.482], [9.338, 3.776, 14.227], [3.075, 4.988, 14.413], [10.099, 9.228, 15.097], [2.769, 1.247, 14.418], [3.061, 3.055, 15.404], [1.611, 10.532, 16.252], [3.56, 8.243, 12.717], [5.461, 7.287, 16.867]]}, "run_times": ["melt and quench of 2 cells with the learned potential PET-MAD, 64 runs (174 atoms): 2,165 to 7,647 s each on 4 vCPUs (AMD EPYC, Intel Xeon).", "r²SCAN relaxation, 128 runs (174 atoms): 92 to 1,336 s each on 16 vCPUs (AMD EPYC, Intel Xeon).", "HSE06 single point, 4 runs (174 atoms): 486 to 856 s each on 16 vCPUs (AMD EPYC, Intel Xeon)."]}